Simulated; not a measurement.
{"formula": "LiVCl3", "space_group": "C2/m", "property": "Bader charges", "method": {"name": "r²SCAN+U (U = 1 eV on V), with Bader's analysis of the density", "program": "our DFT code", "known_error": "In our tests on over 100 crystals, our DFT code's and VASP's mean charges of an element differed by 0.01 e in the median, and by about 0.3 e at most, in perchlorates, where our DFT code's match a calculation with all the electrons."}, "notes": ["A Bader charge is not an oxidation state: in a salt it's usually smaller, and in an alloy it also counts how the atoms share the space.", "Our own script averages the atoms' charges, and gives any maximum of the density on a bond between two like atoms of a non-metal or metalloid to those atoms.", "The remaining notes are on the crystal's structure and ground state.", "In our tests on five chlorides and bromides, the gap in r²SCAN with a U was up to 1.5 eV too narrow.", "r²SCAN+U can choose the wrong magnetic order, or give one to a crystal that really has none."], "structure": {"cell": {"a": 6.422, "b": 11.018, "c": 6.511, "beta": 112.88}, "sites": [["Li", "4i", 0.1458, 0, 0.3456], ["V", "4g", 0, 0.3312, 0], ["Cl", "4i", 0.2579, 0, 0.7552], ["Cl", "8j", 0.2305, 0.3238, 0.7675]], "relaxed_in": "r²SCAN+U (U = 1 eV on V)", "starting_structure": "a calculated one from the Alexandria database"}, "values": {"mean_charges_e": {"Li": 0.9, "V": 1.46, "Cl": -0.79}, "mean_basin_volumes_Å3": {"Li": 3.7, "V": 11.5, "Cl": 30.3}}, "ground_state": {"method": "r²SCAN+U", "program": "our DFT code", "energy_above_hull_meV_per_atom": 23, "magnetic_order": "antiferromagnetic"}, "run_times": {"this_property": ["Our DFT code, r²SCAN+U single point with Bader charges (10 atoms, 192 k-points, spin-polarised): 35 s on 16 vCPUs (Intel Xeon)."]}}